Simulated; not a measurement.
{"formula": "Sc2Co3Zn", "space_group": "R-3m", "property": "plasma frequency and Fermi velocity", "method": {"name": "r²SCAN", "program": "The DFT code and BoltzTraP2 26.3.1", "known_error": "In our tests on 28 metals, its plasma frequencies missed the measured ones by 13% in the median and were mostly too high, most of all in the magnets Fe and FeSn, at 1.7 and 2.6 times the measured."}, "notes": ["BoltzTraP2 interpolated the bands from 264 irreducible k-points. The sums over the Fermi surface are at 300 K, without spin–orbit coupling. The plasma frequency is Drude's, unscreened. All electrons are taken to have one mean free path λ, which isn't calculated. Correlations that make electrons heavier are left out.", "These are the figures of the magnetic order that is given, and can change much with that order.", "The remaining notes are on the crystal's structure and ground state.", "r²SCAN puts the magnetic metals Cr, Fe and Co too low in energy beside many of their compounds, so one that has been made can seem unstable, most of all where that element is among its competing phases.", "r²SCAN can give a metal moments that are too large, or that the real one lacks, and can choose the wrong order."], "values": {"plasma_frequency_eV": 4.24, "rms_fermi_velocity_1e5_m_per_s": 4.08, "resistivity_times_mean_free_path_1e-16_ohm_m2": 12.4, "lowest_plasma_frequency_eV": 3.74, "highest_plasma_frequency_eV": 5.09, "resistivity_times_mean_free_path_along_best_axis_1e-16_ohm_m2": 9.63, "resistivity_times_mean_free_path_along_worst_axis_1e-16_ohm_m2": 14.4, "spin_polarisation_of_current_percent": 49}, "structure": {"cell": {"a": 4.892, "c": 12.585}, "sites": [["Sc", "6c", 0, 0, 0.3825], ["Co", "9d", 0.5, 0, 0.5], ["Zn", "3a", 0, 0, 0]], "relaxed_in": "r²SCAN", "starting_structure": "a calculated one from the Alexandria database"}, "ground_state": {"method": "r²SCAN", "program": "dft", "energy_above_hull_meV_per_atom": 9, "magnetic_order": "ferromagnetic"}, "notes_on_the_results": {"notes": ["The plasma frequency is 3.74 eV in the ab plane and 5.09 along c, with a root mean square of 4.24.", "The resistivity times λ is 14.4 × 10⁻¹⁶ Ω m² in the ab plane and 9.63 along c, with a harmonic mean of 12.4.", "The mean plasma frequency is 3.65 eV for the majority spin and 2.15 eV for the minority spin, which add in squares. In these sums the two spins have 0.31 and 0.28 states per eV and atom, with root-mean-square velocities of 4.85 and 3.01 × 10⁵ m/s. With one relaxation time, the current's spin polarisation is 49%, in favour of the majority spin."]}, "run_times": {"this_property": ["r²SCAN single point with band energies, 3 runs (6 atoms, 1,024 k-points, spin-polarised): from 16 s (bands at 264 k-points) to 17 s (bands at 320 k-points) on 16 vCPUs (Intel Xeon), summing to 50 s.", "BoltzTraP2, band interpolation and Boltzmann transport, 2 runs (6 atoms, 12 bands): 11 s (264 irreducible k-points) and 14 s (111 irreducible k-points) on 4 vCPUs (Intel Xeon).", "Together these used 15 vCPU-minutes."]}}